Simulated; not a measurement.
{"formula": "LiBiF6", "space_group": "R-3", "property": "Seebeck coefficient against doping and temperature", "of": {"carriers": "holes"}, "method": {"name": "Boltzmann equation at a constant relaxation time, on r²SCAN's bands with spin–orbit coupling", "program": "The DFT code and BoltzTraP2 26.3.1", "known_error": "In our only tests with gaps over 1 eV in r²SCAN, on three oxides and TiCoSb, whose gaps reach 2.2 eV, it fell short of all 14 measured coefficients, typically by a third."}, "notes": ["BoltzTraP2 interpolated the bands from 101 k-points that symmetry leaves distinct, and misses further points near the edges by about 1 meV.", "Each mass is that of one parabolic band with as many holes and the same conductivity or Seebeck coefficient.", "The values without an axis are for grains of all orientations side by side.", "While one sign of carrier conducts, the coefficient depends on how the relaxation time changes with energy, and not on its length. The second set of values has scattering in proportion to the density of states, which in doped crystals missed measurements by more, nearly always falling short, and sometimes had the wrong sign.", "Doping only moves the Fermi level in the static crystal's bands, which is crude at 10²¹ per cm³. Phonon drag and polarons are left out, and whether the crystal can be so doped or so heated isn't calculated.", "The remaining notes are on the crystal's structure and ground state.", "The gap of a halide in r²SCAN is typically 25 to 35% too narrow, by our tests."], "caution": "Some of these results are doubtful; see the notes after them.", "values": {"net_doping_per_cm3": [1e+18, 1e+19, 1e+20, 1e+21], "seebeck_coefficient_microvolt_per_K": {"300 K": [880, 682, 484, 285], "600 K": [928, 729, 531, 332], "900 K": [958, 760, 561, 363]}, "seebeck_coefficient_with_scattering_by_density_of_states_microvolt_per_K": {"300 K": [858, 660, 462, 266], "600 K": [926, 728, 530, 332], "900 K": [963, 766, 567, 369]}, "seebeck_coefficient_by_axis_microvolt_per_K": {"a": {"300 K": [877, 679, 480, 281], "600 K": [926, 727, 529, 330], "900 K": [955, 757, 559, 360]}, "c": {"300 K": [890, 692, 494, 295], "600 K": [933, 735, 536, 337], "900 K": [964, 766, 568, 369]}}, "conductivity_over_relaxation_time_1e18_per_ohm_m_s": {"300 K": [0.0021, 0.021, 0.21, 2.0], "600 K": [0.0013, 0.013, 0.13, 1.2], "900 K": [0.00094, 0.0095, 0.094, 0.93]}, "conductivity_over_relaxation_time_by_axis_1e18_per_ohm_m_s": {"a": {"300 K": [0.0023, 0.023, 0.23, 2.2], "600 K": [0.0014, 0.014, 0.14, 1.4], "900 K": [0.001, 0.01, 0.1, 1.0]}, "c": {"300 K": [0.0016, 0.016, 0.16, 1.6], "600 K": [0.0011, 0.011, 0.11, 1.0], "900 K": [0.0008, 0.008, 0.08, 0.79]}}, "fermi_level_below_the_valence_band_top_eV": {"300 K": [-0.22, -0.16, -0.1, -0.04], "600 K": [-0.48, -0.37, -0.25, -0.13], "900 K": [-0.76, -0.58, -0.4, -0.22]}, "conductivity_mass_in_electron_masses": {"300 K": [13, 14, 14, 14], "600 K": [22, 22, 22, 23], "900 K": [30, 30, 30, 30]}, "seebeck_mass_in_electron_masses": {"300 K": [20, 20, 20, 19], "600 K": [14, 14, 14, 14], "900 K": [12, 12, 12, 12]}, "highest_power_factor_over_relaxation_time_1e10_W_per_m_K2_s": {"300 K": 16, "600 K": 14, "900 K": 12}, "doping_at_that_power_factor_per_cm3": {"300 K": 1e+21, "600 K": 1e+21, "900 K": 1e+21}, "seebeck_coefficient_at_that_power_factor_microvolt_per_K": {"300 K": 285, "600 K": 332, "900 K": 363}, "gap_of_these_bands_eV": 3.77}, "structure": {"cell": {"a": 5.113, "c": 14.006}, "sites": [["Li", "3a", 0, 0, 0], ["Bi", "3b", 0, 0, 0.5], ["F", "18f", 0.0001, 0.3627, 0.7505]], "relaxed_in": "r²SCAN", "starting_structure": "a calculated one from the Materials Project"}, "ground_state": {"method": "r²SCAN", "program": "dft", "energy_above_hull_meV_per_atom": 0, "magnetic_order": "none"}, "notes_on_the_results": {"notes": ["The holes are so heavy that they may hop rather than move in bands, which the calculation assumes.", "The bands have a gap of 3.77 eV, against a gap of 3.73 eV without spin–orbit coupling.", "Within 0.3 eV of their top, the valence bands have maxima at the zone-boundary point k = (0, 0, 1.5) (one valley), at the zone-boundary point k = (0, 0.5, 1) (3 valleys, 0.01 eV lower), at the zone-boundary point k = (0, 0, 1.5) (one valley, 0.03 eV lower), at a point near k = (0.57, −0.32, 0.32) (6 valleys, 0.11 eV lower) and further off at other points. Here k is in the reciprocal axes of the conventional cell. Valleys with a barrier of under 15 meV between them count as one.", "The highest power factor is sought among the dopings of 10¹⁷ to 10²¹ per cm³ that give the coefficient the carriers' own sign, and leave the Fermi level within 0.5 eV of the gap. At 300, 600 and 900 K it is still rising at one of those limits."]}, "run_times": {"this_property": ["r²SCAN+SOC single point with band energies, 2 runs (8 atoms, 98 k-points): 10 s (bands at 63 k-points) and 13 s (bands at 74 k-points) on 16 vCPUs (Intel Xeon).", "BoltzTraP2, band interpolation and Boltzmann transport (8 atoms, 13 bands, 101 irreducible k-points): 11 s on 4 vCPUs (AMD EPYC).", "BoltzTraP2, band interpolation and search for valleys (8 atoms, 13 bands, 101 irreducible k-points): 4 s on 4 vCPUs (AMD EPYC).", "Together these used 7.1 vCPU-minutes."]}}